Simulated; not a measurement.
{"material": "amorphous SiO₂/largely crystalline HfO₂ with an oxide layer of 75% Sc and 25% Ge", "family": "dipole layers between amorphous silica and largely crystalline hafnia", "design": {"dopant": "Ge", "codopant": "Sc", "share": 75}, "added_cations_1e14_per_cm2": {"Ge": 1.81, "Sc": 5.44}, "method": "Learned potentials made this structure. NEP89 quenched the two films, and PET-MAD relaxed them, and then, with every mass set to 25 u, melted the middle of the stack at 5000 K, held it at 3200 K for 4.5 ps, cooled it to 1400 K in 9 ps and then to 100 K, and relaxed it. r²SCAN at 500 eV (PAW, Γ point, dipole correction) then relaxed it for up to 12 steps, towards 0.12 eV/Å. Atoms tagged 0 stayed where the potentials put them, and those tagged 2 moved as one body. The undoped stacks' and crystalline oxides' values were calculated beforehand in the DFT code, with the same PAW files. A threshold shift is the vacuum step of a blank, which is the same stack with a layer of HfO₂, less this stack's.", "check_against_measurements": "This method missed its check: for six elements, differences between mean shifts were 0.32 V off, where 0.25 was allowed and predicting no change gives 0.44. That supports a large change's direction, and not its size. The other quantities are unchecked. No measured shift was compared for Ge. Measured with Sc alone, in other stacks: −0.05 V for a whole film of its oxide, with fixed charge taken out (Adachi et al., ECS Transactions 11(4), 157, 2007).", "limits": "There is no silicon channel, gate metal or fixed charge, and the layer was put at the interface by hand. The potentials have no explicit long-range electrostatics. PET-MAD's energies favour large dipoles more than r²SCAN's do, so it probably exaggerates differences between layers. The slab's free faces can set its gap. The melt's height is fixed by an assumed volume for each oxide, which the added thickness mostly repeats.", "note": "This is one small glass. Its step scatters from glass to glass by 0.6 to 1.2 V, depending on the layer, so only the mean of many is a prediction. A state's shares are as the DFT code divides it among the atoms, and another division would give other shares.", "zero_of_the_shifts": "The blank only adds HfO₂ to HfO₂, which should shift nothing, yet its vacuum step lies 0.26 ± 0.05 V from that of the stack with no layer, for an unknown cause. So the zero of these shifts is unsure by about that much, and those from the blank were mostly more negative than the measured ones. This layer's mean shift is negative from the blank and positive from the stack with no layer, so the calculation doesn't show which way it moves a threshold.", "threshold_shift_of_all_cells_V": {"mean": -0.05, "standard_error": 0.074, "cells": 128, "mean_from_the_stack_with_no_layer": 0.215}, "r2SCAN": {"vacuum_step_hafnia_less_silica_eV": -1.619, "slab_gap_eV": 4.445, "highest_filled_state_shares": {"O": 0.95, "Si": 0.0, "Hf": 0.04, "Sc": 0.01, "Ge": 0.0}, "lowest_empty_state_shares": {"O": 0.42, "Si": 0.01, "Hf": 0.22, "Sc": 0.23, "Ge": 0.11}, "threshold_shift_V": 1.072, "largest_force_left_eV_per_angstrom": 0.202, "dopants": {"Ge": {"effective_coordination_number": 4.34, "oxygen_bond_angstrom": 1.801, "share_of_its_oxygens_on_Si": 0.5, "share_of_its_oxygens_on_Hf": 0.25}, "Sc": {"effective_coordination_number": 5.02, "oxygen_bond_angstrom": 2.087, "share_of_its_oxygens_on_Si": 0.32, "share_of_its_oxygens_on_Hf": 0.68}}, "Si_O_Si_bridges": 41, "oxygens_on_one_Si": 14, "O_O_bonds": 0}, "structure_from_the_learned_potentials": {"cell_angstrom": [10.5, 10.5, 28.0], "elements": "O O Si Si O O O O O Si O O O Si Si Si O O Si O Si O O Si O Si O Si O O O O O O O Si Si O Si O Si Si Si O O O Si Si O Si O O O O Si O O Si O O O O O O Si O O O O O Si O Hf O O O O Hf Hf Hf O O O O O Hf O Hf O Hf O O O O Hf Hf O O Hf O O O Hf Hf Hf O O O O Hf O O Hf O O Hf Hf O O O O O O O O Hf O Hf O O O O Hf O O O Hf Hf O Hf O O Hf O Sc O O O Sc O Ge O Ge O Sc O O O Sc Sc O O O Sc O", "tags": "010111000101001111101011001110110110000000100001010000011011101101010011221212221111212121112222121211121222112221121122122111121112122122211212111111111111111111111", "positions_angstrom": [[4.548, 9.423, 6.059], [9.858, 3.525, 9.104], [1.286, 8.733, 8.668], [0.69, 2.667, 9.478], [6.821, 2.185, 13.964], [3.856, 0.308, 10.214], [8.358, 1.677, 8.23], [8.595, 7.397, 7.523], [8.01, 4.345, 7.335], [4.4, 6.628, 10.052], [7.079, 8.586, 5.57], [0.638, 1.781, 10.819], [4.397, 6.359, 8.446], [4.321, 5.8, 6.95], [4.125, 9.582, 11.282], [0.311, 1.266, 12.302], [9.203, 8.853, 9.852], [5.443, 6.89, 13.256], [9.237, 6.621, 11.796], [0.946, 1.65, 8.212], [9.373, 7.415, 9.004], [2.76, 8.645, 7.981], [5.995, 1.429, 9.476], [6.801, 3.838, 13.963], [8.089, 6.135, 5.344], [7.242, 4.876, 5.99], [5.532, 9.621, 12.096], [4.388, 1.701, 9.554], [1.598, 1.323, 13.38], [6.336, 0.711, 5.088], [4.009, 8.152, 10.479], [2.527, 3.886, 12.451], [6.229, 2.314, 7.127], [2.0, 10.138, 15.418], [3.507, 1.776, 17.286], [0.662, 1.818, 6.601], [0.393, 9.435, 5.994], [3.767, 2.085, 8.062], [6.037, 2.273, 5.529], [2.039, 2.406, 6.025], [8.977, 3.139, 7.799], [6.831, 1.205, 8.128], [4.261, 8.307, 15.83], [0.237, 0.528, 5.695], [6.647, 10.227, 7.507], [4.456, 2.57, 5.389], [3.451, 2.866, 6.644], [10.383, 9.117, 10.985], [1.895, 8.942, 5.552], [2.96, 4.042, 10.907], [9.952, 2.892, 6.516], [6.951, 3.549, 5.018], [3.434, 4.455, 6.926], [9.718, 8.455, 5.4], [8.378, 7.651, 5.936], [4.141, 2.96, 10.549], [1.83, 3.762, 9.768], [3.227, 8.516, 6.407], [10.251, 10.253, 12.112], [10.386, 7.774, 11.894], [3.832, 0.112, 19.104], [3.613, 6.975, 6.08], [6.885, 4.674, 12.578], [5.863, 6.241, 10.659], [6.135, 9.835, 6.009], [9.028, 6.291, 10.174], [0.512, 7.299, 8.845], [9.672, 5.589, 12.957], [0.296, 9.447, 7.607], [5.799, 5.492, 6.384], [6.411, 6.202, 12.182], [1.248, 9.411, 10.13], [1.329, 0.126, 21.452], [5.164, 8.88, 20.973], [9.0, 3.62, 19.033], [10.46, 0.129, 22.925], [1.05, 7.082, 19.194], [9.166, 1.875, 22.553], [1.328, 7.126, 21.451], [9.166, 8.874, 22.555], [4.06, 1.465, 14.449], [8.156, 4.003, 14.915], [4.35, 9.327, 14.588], [3.01, 4.161, 15.822], [5.209, 7.128, 22.931], [9.674, 5.605, 14.97], [8.021, 0.125, 22.981], [5.099, 5.267, 18.917], [2.441, 1.876, 21.169], [10.071, 5.352, 18.861], [6.231, 5.316, 17.219], [6.661, 10.347, 15.153], [10.461, 7.128, 22.926], [8.02, 3.626, 22.98], [3.913, 8.874, 22.556], [6.577, 7.126, 21.457], [6.804, 8.989, 17.592], [10.414, 5.381, 20.968], [2.356, 0.146, 17.681], [7.689, 1.876, 21.169], [1.039, 1.845, 17.364], [3.883, 8.974, 17.276], [9.416, 2.26, 14.929], [1.328, 3.626, 21.452], [5.307, 9.104, 18.879], [8.02, 7.125, 22.982], [5.209, 0.127, 22.93], [7.69, 5.377, 21.168], [1.094, 0.12, 19.31], [4.983, 1.844, 18.763], [7.691, 8.875, 21.169], [5.209, 3.627, 22.932], [3.913, 5.375, 22.558], [5.456, 4.212, 14.709], [1.044, 3.583, 19.342], [3.914, 1.874, 22.558], [7.6, 7.149, 17.035], [5.958, 7.132, 19.292], [10.414, 8.88, 20.969], [5.163, 5.38, 20.974], [3.584, 5.934, 17.798], [10.46, 3.627, 22.924], [2.768, 3.626, 22.98], [6.088, 1.933, 16.839], [3.826, 3.592, 18.994], [10.112, 1.885, 18.817], [9.538, 0.258, 15.298], [6.578, 0.125, 21.458], [6.329, 0.293, 19.341], [0.513, 7.026, 15.539], [8.876, 5.344, 17.08], [2.769, 0.125, 22.98], [1.864, 6.901, 17.174], [10.414, 1.88, 20.967], [2.442, 8.876, 21.165], [1.125, 8.884, 17.376], [9.165, 5.375, 22.554], [6.577, 3.626, 21.457], [5.162, 1.881, 20.974], [2.318, 3.498, 17.641], [5.651, 7.477, 15.878], [2.768, 7.125, 22.979], [10.11, 8.817, 18.834], [2.441, 5.376, 21.167], [2.278, 3.202, 14.204], [2.936, 9.757, 12.427], [9.634, 2.102, 12.98], [0.962, 5.148, 17.371], [7.626, 3.686, 17.503], [3.362, 5.591, 10.712], [2.984, 0.044, 13.997], [8.202, 6.967, 15.145], [5.749, 1.354, 15.145], [3.159, 7.151, 15.553], [4.589, 5.545, 15.779], [0.351, 3.643, 14.979], [9.102, 0.104, 18.728], [9.159, 8.714, 16.903], [6.19, 8.712, 13.675], [8.055, 10.492, 16.882], [7.744, 7.196, 12.243], [6.338, 3.547, 19.213], [8.918, 7.125, 18.895], [0.133, 9.093, 15.518], [8.788, 2.088, 16.978]]}, "structure_after_r2SCAN": {"cell_angstrom": [10.5, 10.5, 28.0], "elements": "O O Si Si O O O O O Si O O O Si Si Si O O Si O Si O O Si O Si O Si O O O O O O O Si Si O Si O Si Si Si O O O Si Si O Si O O O O Si O O Si O O O O O O Si O O O O O Si O Hf O O O O Hf Hf Hf O O O O O Hf O Hf O Hf O O O O Hf Hf O O Hf O O O Hf Hf Hf O O O O Hf O O Hf O O Hf Hf O O O O O O O O Hf O Hf O O O O Hf O O O Hf Hf O Hf O O Hf O Sc O O O Sc O Ge O Ge O Sc O O O Sc Sc O O O Sc O", "tags": "010111000101001111101011001110110110000000100001010000011011101101010011221212221111212121112222121211121222112221121122122111121112122122211212111111111111111111111", "positions_angstrom": [[4.548, 9.423, 6.059], [9.85, 3.565, 9.083], [1.286, 8.733, 8.668], [0.652, 2.675, 9.452], [6.4, 2.027, 13.479], [3.799, 0.316, 10.107], [8.358, 1.677, 8.23], [8.595, 7.397, 7.523], [8.01, 4.345, 7.335], [4.316, 6.646, 10.02], [7.079, 8.586, 5.57], [0.461, 1.828, 10.794], [4.397, 6.359, 8.446], [4.321, 5.8, 6.95], [3.961, 9.58, 11.166], [0.018, 1.296, 12.23], [9.129, 8.837, 9.789], [5.265, 6.668, 13.189], [9.102, 6.605, 11.708], [0.946, 1.65, 8.212], [9.365, 7.406, 8.969], [2.76, 8.645, 7.981], [5.996, 1.424, 9.478], [6.657, 3.625, 13.648], [8.089, 6.135, 5.344], [7.242, 4.876, 5.99], [5.34, 9.545, 12.011], [4.393, 1.712, 9.532], [1.298, 1.331, 13.307], [6.336, 0.711, 5.088], [3.835, 8.144, 10.4], [2.46, 3.876, 12.342], [6.229, 2.314, 7.127], [1.629, 10.019, 15.13], [2.965, 1.728, 16.903], [0.662, 1.818, 6.601], [0.393, 9.435, 5.994], [3.767, 2.085, 8.062], [6.037, 2.273, 5.529], [2.039, 2.406, 6.025], [8.977, 3.139, 7.799], [6.831, 1.205, 8.128], [3.829, 8.26, 15.534], [0.237, 0.528, 5.695], [6.647, 10.227, 7.507], [4.456, 2.57, 5.389], [3.451, 2.866, 6.644], [10.269, 9.113, 10.94], [1.895, 8.942, 5.552], [2.949, 4.035, 10.827], [9.952, 2.892, 6.516], [6.951, 3.549, 5.018], [3.434, 4.455, 6.926], [9.718, 8.455, 5.4], [8.378, 7.651, 5.936], [4.159, 2.976, 10.524], [1.838, 3.715, 9.698], [3.227, 8.516, 6.407], [10.024, 10.266, 12.026], [10.224, 7.787, 11.885], [3.363, 0.08, 18.726], [3.613, 6.975, 6.08], [6.802, 4.576, 12.344], [5.787, 6.291, 10.578], [6.135, 9.835, 6.009], [8.968, 6.277, 10.096], [0.512, 7.299, 8.845], [9.505, 5.491, 12.787], [0.296, 9.447, 7.607], [5.799, 5.492, 6.384], [6.308, 6.116, 12.089], [1.154, 9.416, 10.122], [0.812, 0.077, 21.073], [4.647, 8.831, 20.594], [8.519, 3.545, 18.699], [9.944, 0.081, 22.546], [0.552, 7.034, 18.858], [8.65, 1.827, 22.174], [0.812, 7.077, 21.072], [8.65, 8.825, 22.176], [3.724, 1.432, 14.205], [7.979, 3.713, 14.659], [4.002, 9.304, 14.333], [2.86, 4.242, 15.611], [4.692, 7.08, 22.552], [9.387, 5.482, 14.77], [7.504, 0.077, 22.602], [4.632, 5.251, 18.528], [1.924, 1.827, 20.79], [9.621, 5.262, 18.504], [5.81, 5.29, 16.849], [6.311, 10.297, 14.89], [9.945, 7.08, 22.547], [7.504, 3.578, 22.6], [3.397, 8.826, 22.177], [6.061, 7.077, 21.078], [6.412, 8.925, 17.303], [9.897, 5.333, 20.589], [1.895, 0.07, 17.326], [7.172, 1.827, 20.79], [0.45, 1.793, 16.848], [3.418, 8.916, 16.963], [9.457, 2.149, 14.952], [0.812, 3.577, 21.073], [4.865, 9.052, 18.517], [7.504, 7.076, 22.603], [4.693, 0.079, 22.551], [7.173, 5.328, 20.789], [0.623, 0.141, 18.926], [4.487, 1.818, 18.374], [7.175, 8.826, 20.79], [4.693, 3.579, 22.552], [3.396, 5.326, 22.178], [5.336, 4.071, 14.435], [0.569, 3.492, 18.934], [3.397, 1.826, 22.179], [7.188, 7.066, 16.745], [5.549, 7.083, 18.943], [9.898, 8.831, 20.59], [4.646, 5.332, 20.595], [3.16, 6.132, 17.618], [9.944, 3.578, 22.545], [2.252, 3.578, 22.6], [5.628, 1.918, 16.489], [3.334, 3.585, 18.55], [9.622, 1.802, 18.464], [9.214, 0.146, 15.068], [6.062, 0.076, 21.079], [5.836, 0.265, 18.964], [0.142, 6.975, 15.205], [8.453, 5.225, 16.769], [2.252, 0.077, 22.601], [1.486, 6.88, 16.851], [9.897, 1.832, 20.588], [1.926, 8.827, 20.786], [0.681, 8.822, 17.056], [8.648, 5.327, 22.175], [6.061, 3.578, 21.078], [4.646, 1.832, 20.594], [1.825, 3.458, 17.22], [5.272, 7.517, 15.596], [2.251, 7.077, 22.6], [9.636, 8.713, 18.472], [1.924, 5.327, 20.788], [2.179, 3.158, 14.043], [2.69, 9.81, 12.195], [9.356, 2.094, 12.958], [0.544, 5.14, 17.025], [7.141, 3.598, 17.147], [3.3, 5.592, 10.67], [2.656, 0.022, 13.778], [7.816, 6.798, 14.868], [5.438, 1.328, 14.788], [2.789, 7.084, 15.199], [4.415, 5.56, 15.209], [0.289, 3.662, 14.842], [8.644, 0.001, 18.408], [8.735, 8.601, 16.543], [5.924, 8.618, 13.591], [7.654, 10.393, 16.56], [7.6, 7.154, 12.157], [5.845, 3.484, 18.839], [8.446, 7.034, 18.551], [-0.245, 8.98, 15.165], [8.32, 1.969, 16.707]]}, "run_times": ["melt and quench of 2 cells with the learned potential PET-MAD, 64 runs (165 atoms): 1,991 to 5,880 s each on 4 vCPUs (AMD EPYC, Intel Xeon).", "r²SCAN relaxation, 128 runs (165 atoms): 129 to 1,307 s each on 16 vCPUs (AMD EPYC, Intel Xeon).", "HSE06 single point, 4 runs (165 atoms): 437 to 1,139 s each on 16 vCPUs (AMD EPYC, Intel Xeon)."]}